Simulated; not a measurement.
{"formula": "KLiUTe3", "space_group": "Cmcm", "property": "magnetic ground state among collinear orders", "method": {"name": "r²SCAN+rVV10", "program": "dft", "known_error": "On compounds of Ce, Yb and the actinides in our tests, it told rightly whether a magnet has a net moment or is an antiferromagnet in 29 of 41, and gave moments to 30 of 43 that have no magnetic order. Its competing phases and elements may have used any of our builds. Put on one zero, their energies agreed within 0.13 meV per atom in nine of ten, but about one magnetic run in fifty ended in another state."}, "notes": ["The moments are spins alone, and a site's is that within a sphere whose radius is about 0.4 of its atom's shortest bond.", "A label such as Te1 counts that element's sites, in the structure's order.", "The values with spin–orbit coupling rest on a further run, with no atom moved and the spins started along c. All the others leave it out. A small change in an actinide's spin doesn't show that the coupling matters little.", "A partly filled 5f shell has several states in r²SCAN, and a calculation can end in one that is up to 0.1 eV per atom above the lowest, with another gap and another ranking of the magnetic orders.", "The moments on uranium are the spins alone, without the orbital moment, which opposes the spin and is usually as large or larger. The real moments on uranium, and their order, may be quite different, or they may vanish.", "With moments on an open 5f shell, the gap in r²SCAN+rVV10 was typically one to two thirds of HSE06's in our tests, both without spin–orbit coupling, which may narrow them.", "With spin–orbit coupling a gap in r²SCAN+rVV10 is usually too narrow, so it needn't be nearer the real one than the gap without."], "caution": "Some of these results are doubtful; see the notes after them.", "values": {"magnetic_order": "antiferromagnetic", "kind_of_order_is_decided_in_this_method": true, "net_moment_μB_per_formula_unit": 0.0, "site_moments_μB": {"U": [2.17, -2.17], "Te1": [0.04, -0.04]}, "with_spin_orbit": {"sizes_of_spin_moments_μB": {"U": 2.03}}, "without_it_on_the_same_k_points": {"sizes_of_spin_moments_μB": {"U": 2.17}}, "list_of_orders": [{"order": "the ground state's order (spins opposed in all of the U–U pairs at 4.51 Å, none at 5.84 Å and half at 7.79 Å)", "energy_meV_per_magnetic_atom": -5.9}, {"order": "spins opposed in all of the U–U pairs at 4.51 Å, half at 5.84 Å and half at 7.79 Å", "energy_meV_per_magnetic_atom": -3.3}, {"order": "spins opposed in all of the U–U pairs at 4.51 Å, all at 5.84 Å and half at 7.79 Å", "energy_meV_per_magnetic_atom": -0.8}, {"order": "parallel spins", "energy_meV_per_magnetic_atom": 0}]}, "structure": {"cell": {"a": 4.51, "b": 14.922, "c": 11.671}, "sites": [["K", "4c", 0, 0.2528, 0.25], ["Li", "4c", 0, 0.5351, 0.25], ["U", "4a", 0, 0, 0], ["Te", "4c", 0, 0.9336, 0.25], ["Te", "8f", 0, 0.3666, 0.5531]], "relaxed_in": "r²SCAN+rVV10", "starting_structure": "a calculated one from the Open Quantum Materials Database"}, "ground_state": {"method": "r²SCAN+rVV10", "program": "dft", "energy_above_hull_meV_per_atom": 11}, "notes_on_the_results": {"notes": ["By their coarse meshes of k-points, the list's energies can be several meV off.", "Spins are opposed in all of the U–U pairs at 4.51 Å and in none at 5.84 Å. The spins form alternating (110) layers, 4.3 Å apart. The pairs that Te bridges at over 140° are U–Te–U at 5.84 Å (142°), all parallel.", "This is the lowest state found from ten collinear starts. The list's distances and energies, per U, are from rougher runs with fewer k-points, on the structure relaxed from parallel spins. With the full k-points, and relaxed only where that promised a gain, this state lies 5.1 meV per U below parallel spins. Relaxing this order promised next to no gain, so its structure is the one to which the parallel start relaxed. The list leaves out further states, from +0.3 up. In the list, the state at 0 is a metal.", "The ground state's band edges weren't searched for again with spin–orbit coupling, so its gap with that may be too wide."]}}